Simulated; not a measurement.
{"formula": "Mn2Co4Sn2C", "space_group": "I4/mmm", "property": "electric field gradients and quadrupole couplings", "method": {"name": "r²SCAN", "program": "dft", "known_error": "In our tests on 74 crystals, none a known magnet or with a U, 83 quadrupole couplings lay typically 10% from the measured ones, but small ones can be far off, and in four salts with nearly degenerate d orbitals Fe's Mössbauer splittings were mostly 1.6 to 3 times too large."}, "notes": ["The gradients are for atoms at rest. Vzz is the tensor's principal value of largest size. A coupling is the size of eQVzz/h, for the isotope's tabulated quadrupole moment Q (Stone, IAEA, INDC(NDS)-0833, 2021).", "Spin–orbit coupling is left out, which can move the gradients at and beside Sn. In our tests it moved some heavy elements' by next to nothing, and Bi's in Bi₂Se₃ by over half.", "The gradients are those of the magnetic state, whose order, uneven filling of the orbitals or slight distortion can give a site a gradient or an asymmetry that the structure's symmetry forbids. Where it makes a site's atoms differ, the largest is given. An NQR line leaves out the hyperfine field of that order, which would split it.", "The remaining notes are on the crystal's structure and ground state.", "r²SCAN puts the magnetic metals Cr, Fe and Co too low in energy beside many of their compounds, so one that has been made can seem unstable, most of all where that element is among its competing phases.", "r²SCAN can give a metal moments that are too large, or that the real one lacks, and can choose the wrong order."], "caution": "Some of these results are doubtful; see the notes after them.", "values": {"sites": {"Mn": {"Vzz_1e21_V_per_m2": -6.1, "asymmetry": 0.0, "isotope": "55Mn", "quadrupole_coupling_size_MHz": 48.7, "highest_NQR_line_MHz": 14.6}, "Co": {"Vzz_1e21_V_per_m2": -2.84, "asymmetry": 0.84, "Vzz_axis": "at right angles to c (towards a neighbouring C)", "isotope": "59Co", "quadrupole_coupling_size_MHz": 28.9, "highest_NQR_line_MHz": 5.72}, "Sn": {"Vzz_1e21_V_per_m2": 5.24, "asymmetry": 0.0}, "C": {"Vzz_1e21_V_per_m2": -0.28, "asymmetry": 0.0}}}, "structure": {"cell": {"a": 5.678, "c": 7.011}, "sites": [["Mn", "4e", 0, 0, 0.291], ["Co", "8h", 0.2388, 0.2388, 0], ["Sn", "4d", 0, 0.5, 0.25], ["C", "2a", 0, 0, 0]], "relaxed_in": "r²SCAN", "starting_structure": "a calculated one from the Alexandria database"}, "ground_state": {"method": "r²SCAN", "program": "dft", "energy_above_hull_meV_per_atom": 101, "magnetic_order": "antiferromagnetic", "kind_of_order_is_decided_in_this_method": false}, "notes_on_the_results": {"notes": ["By Löwdin's projections, Co's d orbitals hold 7.93 electrons, and dxy + dx²−y² − (dxz + dyz)/2 − dz² is +0.20, with z along the axis of Vzz. These counts move charge from anions to cations, so they compare only between sites with like neighbours, and to about 0.03 electron. A positive imbalance makes Vzz more positive, but uneven p orbitals, which aren't counted, often outweigh it.", "At Mn, Sn and C, a coarser mesh of k-points may change the gradient by up to a quarter, or by 0.04 × 10²¹ V/m² where it is small.", "Where the asymmetry is near 1, Vzz's sign and axis say little.", "The remaining notes are on the crystal's structure and ground state.", "The magnetic order is undecided, since the lowest states are too close to rank with confidence."]}, "run_times": {"this_property": ["r²SCAN single point with electric field gradients, 2 runs (18 atoms, spin-polarised): 34 s (360 k-points) and 89 s (864 k-points) on 16 vCPUs (AMD EPYC).", "r²SCAN single point (18 atoms, 360 k-points, spin-polarised): 40 s on 16 vCPUs (AMD EPYC).", "Together these used 43 vCPU-minutes."]}}